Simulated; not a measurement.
{"formula": "Li2Se", "space_group": "Fm-3m", "property": "relaxed structure and formation energy", "method": {"name": "r²SCAN", "program": "our DFT code", "known_error": "On compounds other than oxides and halides in our tests, it missed measured formation enthalpies by 0.06 eV per atom and volumes by 1.6% on average. Its competing phases and elements may have used any of our builds. Put on one zero, their energies agreed within 0.13 meV per atom in nine of ten, but about one magnetic run in fifty ended in another state."}, "notes": ["A learned potential took the relaxation's first steps, and DFT finished it. No distortion of lower symmetry was looked for, except any that an order of spins or orbitals brings, so the crystal may be unstable against one.", "The hull is built from a list of measured and predicted phases of these elements, in the same method. Most of those were relaxed by a learned potential and then loosely by DFT, which in a few left the potential's cell as it was.", "The formation energy is relative to bcc Li and trigonal Se.", "The gap in r²SCAN is typically 20 to 30% too narrow, by our tests."], "caution": "Some of these results are doubtful; see the notes after them.", "structure": {"cell": {"a": 5.985}, "sites": [["Li", "8c", 0.25, 0.25, 0.25], ["Se", "4a", 0, 0, 0]], "relaxed_in": "r²SCAN", "before_relaxation": {"source": "a measured one from the Crystallography Open Database", "space_group": "Fm-3m", "cell": {"a": 6.005}, "sites": [["Li", "8c", 0.25, 0.25, 0.25], ["Se", "4a", 0, 0, 0]]}}, "values": {"formation_energy_eV_per_atom": -1.429, "energy_above_hull_meV_per_atom": 0, "cohesive_energy_eV_per_atom": 3.32, "band_gap_eV": 3.48, "gap_is_direct": false, "least_direct_gap_eV": 4.1, "density_g_per_cm3": 2.88, "volume_Å3_per_atom": 17.86, "magnetic_order": "none", "dimensions_of_bonding": 3, "is_polar": false, "nearest_neighbours_Å": {"Li–Se": 2.59}, "neighbours": {"Li": "4 Se at 2.59 Å [LiSe₄ tetrahedron]", "Se": "8 Li at 2.59 Å [SeLi₈ cube]"}, "shortest_distances_of_other_pairs_Å": {"Li–Li": 2.99}, "lowest_mixture_of_other_formulas": [{"formula": "Li5Se3", "space_group": "I4/mcm", "share_of_atoms": 0.889, "formation_energy_eV_per_atom": -1.228, "structure_is_by_analogy": true}, {"formula": "Li", "share_of_atoms": 0.111}], "energy_above_that_mixture_meV_per_atom": -338}, "measured": ["Measured at an unlisted temperature: a = 6.005 Å (Zintl et al., Zeitschrift für Elektrochemie und angewandte physikalische Chemie 40, 588, 1934; COD 1011373). Cells that old were often given in kX units, and so may be 0.2% too short. The relaxed volume is 1.0% smaller.", "The measured enthalpy of formation is −1.45 eV per atom, at 298 K, taken here to be of the form with space group Fm-3m (quoted by Stevanović et al., Physical Review B, 2012).", "A measured enthalpy of formation is usually for about 298 K, and from the elements in their standard states. It includes zero-point motion and the heat that the compound and its elements take up from 0 K, which a calculated formation energy leaves out.", "Measured: cohesive energy 3.34 eV per atom (heats of formation).", "Measured: cohesive energy 224 kcal/mol (298 K).", "Measured: density 2.91 g/cm³.", "Measured: density 2.83 g/cm³ (fluorite, X-ray).", "Measured: formation enthalpy -401.8 kJ/mol.", "Measured: volume 18.05 Å³/atom (diffraction)."], "repeats": [{"of": "relaxation and ground state", "report": ["VASP relaxed Li₂Se again in r²SCAN, from our DFT code's structure but with its own starting spins, with VASP's own PAW files and energies of the elements. Our DFT code's values are in brackets.", "It has space group Fm-3m, with a = 5.986 Å (5.985 Å).", "Formation energy: −1.430 eV per atom (−1.429).", "Volume: 17.87 Å³ per atom (17.86).", "Gap: 3.48 eV (3.48)."], "run_times": {"this_calculation": ["The learned potential PET-OMat, finite-difference Hessian to precondition DFT's relaxation (3 atoms): 13 s on 4 vCPUs (AMD EPYC)."]}}], "notes_on_the_results": {"notes": ["Through its 4 Se, Li shares edges with 6 Li, and corners with 16 Li (Li–Se–Li 109 to 180°).", "Learned potentials relaxed some other structures of this formula and put them higher, and DFT didn't calculate them, so one may still be lower. The nearest is in space group Pnma, and is estimated to lie about 55 meV per atom higher.", "The relaxed crystal is itself among the listed phases, one from the Materials Project, and the Materials Project or the COD lists a sample in its space group.", "No moments survive from a start with parallel spins.", "The band gap is indirect, from Γ to X. The least direct gap lies at Γ."]}, "run_times": {"relaxation_and_ground_state": ["Our DFT code, r²SCAN single point, 2 runs (3 atoms): 4 s (9×9×9 k-mesh) and 5 s (6×6×6 k-mesh, spin-polarised) on 4 vCPUs (Intel Xeon).", "Our DFT code, r²SCAN relaxation (3 atoms, 6×6×6 k-mesh, 2 steps): 4 s on 4 vCPUs (Intel Xeon).", "Our DFT code, r²SCAN single point with band energies, 2 runs (3 atoms, 6×6×6 k-mesh): 3 s (bands at 46 k-points) and 4 s (bands at 6 k-points) on 4 vCPUs (Intel Xeon).", "Together these used 80 vCPU-seconds."]}}